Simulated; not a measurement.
{"formula": "CaMnN3", "space_group": "Cmcm", "property": "electric field gradients and quadrupole couplings", "method": {"name": "r²SCAN", "program": "dft", "known_error": "In our tests on 74 crystals, none a known magnet or with a U, 83 quadrupole couplings lay typically 10% from the measured ones, but small ones can be far off, and in four salts with nearly degenerate d orbitals Fe's Mössbauer splittings were mostly 1.6 to 3 times too large."}, "notes": ["The gradients are for atoms at rest. Vzz is the tensor's principal value of largest size. A coupling is the size of eQVzz/h, for the isotope's tabulated quadrupole moment Q (Stone, IAEA, INDC(NDS)-0833, 2021). A site's number counts its element's sites in the structure's order.", "The gradients are those of the magnetic state, whose order, uneven filling of the orbitals or slight distortion can give a site a gradient or an asymmetry that the structure's symmetry forbids. Where it makes a site's atoms differ, the largest is given. An NQR line leaves out the hyperfine field of that order, which would split it.", "The remaining notes are on the crystal's structure and ground state.", "r²SCAN can give a metal moments that are too large, or that the real one lacks, and can choose the wrong order."], "caution": "Some of these results are doubtful; see the notes after them.", "values": {"sites": {"Ca": {"Vzz_1e21_V_per_m2": 3.06, "asymmetry": 0.07, "isotope": "43Ca", "quadrupole_coupling_size_MHz": 3.02, "highest_NQR_line_MHz": 0.647}, "Mn": {"Vzz_1e21_V_per_m2": -1.12, "asymmetry": 0.84, "Vzz_axis": "along a", "isotope": "55Mn", "quadrupole_coupling_size_MHz": 8.91, "highest_NQR_line_MHz": 2.42}, "N1": {"Vzz_1e21_V_per_m2": -2.15, "asymmetry": 0.61, "isotope": "14N", "quadrupole_coupling_size_MHz": 1.06, "highest_NQR_line_MHz": 0.958}, "N2": {"Vzz_1e21_V_per_m2": -2.72, "asymmetry": 0.3, "isotope": "14N", "quadrupole_coupling_size_MHz": 1.35, "highest_NQR_line_MHz": 1.11}}}, "structure": {"cell": {"a": 3.996, "b": 11.391, "c": 5.539}, "sites": [["Ca", "4c", 0, 0.3782, 0.25], ["Mn", "4c", 0, 0.0954, 0.25], ["N", "4a", 0, 0, 0], ["N", "8g", 0.1565, 0.6992, 0.25]], "relaxed_in": "r²SCAN", "starting_structure": "a calculated one from the Alexandria database"}, "ground_state": {"method": "r²SCAN", "program": "dft", "energy_above_hull_meV_per_atom": 159, "magnetic_order": "antiferromagnetic"}, "notes_on_the_results": {"notes": ["By Löwdin's projections, Mn's d orbitals hold 5.57 electrons, and dxy + dx²−y² − (dxz + dyz)/2 − dz² is −0.15, with z along the axis of Vzz. These counts move charge from anions to cations, so they compare only between sites with like neighbours, and to about 0.03 electron. A positive imbalance makes Vzz more positive, but uneven p orbitals, which aren't counted, often outweigh it.", "At Ca, N1 and N2, a coarser mesh of k-points may change the gradient by up to a quarter, or by 0.04 × 10²¹ V/m² where it is small.", "Where the asymmetry is near 1, Vzz's sign and axis say little.", "The remaining notes are on the crystal's structure and ground state.", "Without a U, r²SCAN may turn an insulating nitride with moments into a metal: in our tests HSE06 opened a gap of over 0.3 eV in 12 of 40 such metals."]}, "run_times": {"this_property": ["r²SCAN single point with electric field gradients, 2 runs (10 atoms, spin-polarised): 77 s (1,536 k-points) and 3.3 min (3,300 k-points) on 16 vCPUs (AMD EPYC).", "r²SCAN single point (10 atoms, 756 k-points, spin-polarised): 58 s on 16 vCPUs (AMD EPYC).", "Together these used 89 vCPU-minutes."]}}